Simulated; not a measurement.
{"formula": "Rh2ZnSi", "space_group": "Fm-3m", "property": "Bader charges", "method": {"name": "r²SCAN, with Bader's analysis of the density", "program": "our DFT code", "known_error": "In our tests on over 100 crystals, our DFT code's and VASP's mean charges of an element differed by 0.01 e in the median, and by about 0.3 e at most, in perchlorates, where our DFT code's match a calculation with all the electrons."}, "notes": ["A Bader charge is not an oxidation state: in a salt it's usually smaller, and in an alloy it also counts how the atoms share the space.", "Our own script averages the atoms' charges, and gives any maximum of the density on a bond between two like atoms of a non-metal or metalloid to those atoms.", "Electrons between the atoms, as in an electride, count as an atom's unless the density has a maximum there."], "values": {"mean_charges_e": {"Rh": -0.65, "Zn": 0.59, "Si": 0.71}, "mean_basin_volumes_Å3": {"Rh": 15.5, "Zn": 9.5, "Si": 10.7}}, "structure": {"cell": {"a": 5.893}, "sites": [["Rh", "8c", 0.25, 0.25, 0.25], ["Zn", "4a", 0, 0, 0], ["Si", "4b", 0.5, 0.5, 0.5]], "relaxed_in": "r²SCAN", "starting_structure": "a calculated one from the Materials Project"}, "ground_state": {"method": "r²SCAN", "program": "our DFT code", "energy_above_hull_meV_per_atom": 38, "magnetic_order": "none"}, "notes_on_the_results": {"notes": ["The remaining notes are on the crystal's structure and ground state.", "Another structure of this formula, one from OQMD in space group P4/mmm, lies 23 meV per atom below the crystal."]}, "run_times": {"this_property": ["Our DFT code, r²SCAN single point with Bader charges (4 atoms, 16×16×16 k-mesh): 8 s on 4 vCPUs (AMD EPYC)."]}}